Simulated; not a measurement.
{"material": "amorphous Fe₇₃B₂₂Mo₅", "nominal_atomic_percent": {"B": 22.0, "Fe": 73.0, "Mo": 5.0}, "how_its_cells_were_made": "The learned potential PET-OMat-S 1.0 cooled 4 melts of about 100 atoms (starting temperature 2400 to 2600 K) at 66 to 72 K/ps, with its pressure corrected to DFT's, to 45% of their starting temperature, and then to 300 K in a few ps. VASP, in r²SCAN at one k-point, with collinear spin from a ferromagnetic start, then relaxed each glass's atoms and volume at 0 K. So fast a quench leaves more disorder than a real glass has, and the composition may really crystallise or unmix.", "cell": "Number 1 of 4. One cell's values scatter about the glass's.", "atoms_in_the_cell": {"B": 22, "Fe": 73, "Mo": 5}, "structure": {"method": "A learned potential's quench, relaxed in r²SCAN by VASP.", "cubic_cell_side_angstrom": 10.206, "positions_angstrom": {"B": [[7.43, 6.6, 4.6], [7.05, 4.87, 4.8], [1.74, 6.52, 2.11], [4.17, 7.61, 5.92], [9.6, 5.83, 0.14], [6.74, 1.72, 4.26], [0.35, 4.55, 9.68], [9.06, 0.88, 1.53], [7.42, 7.5, 7.97], [8.56, 9.28, 4.39], [10.15, 7.46, 9.88], [6.76, 2.09, 6.06], [7.03, 3.33, 0.97], [4.12, 3.89, 10.16], [0.61, 0.3, 1.37], [10.04, 3.5, 3.79], [1.61, 0.58, 6.23], [3.82, 0.7, 0.52], [5.53, 8.05, 2.83], [1.74, 2.01, 8.76], [3.47, 6.13, 6.5], [8.71, 4.24, 7.3]], "Fe": [[4.02, 9.13, 3.95], [3.65, 7.42, 1.9], [7.75, 7.7, 2.83], [3.39, 7.48, 7.94], [3.52, 0.87, 5.48], [7.74, 1.61, 10.01], [7.61, 8.34, 5.99], [1.6, 0.3, 4.11], [1.92, 0.41, 10.03], [8.06, 6.0, 6.45], [6.72, 5.68, 9.07], [3.54, 8.7, 10.07], [5.12, 5.34, 5.38], [8.85, 1.16, 3.79], [4.29, 4.04, 3.37], [1.38, 8.44, 1.07], [4.54, 1.44, 3.31], [2.65, 2.5, 1.38], [2.23, 3.88, 9.58], [2.46, 8.83, 5.89], [5.05, 9.16, 7.08], [1.69, 6.31, 10.18], [5.57, 0.42, 9.59], [3.33, 6.55, 4.22], [5.34, 1.67, 7.5], [5.77, 7.79, 4.8], [8.76, 3.08, 2.04], [4.78, 2.91, 5.47], [9.9, 6.92, 1.92], [5.99, 3.26, 9.26], [0.25, 3.39, 7.94], [8.11, 7.39, 9.95], [5.11, 9.67, 1.61], [5.98, 7.17, 1.0], [1.91, 5.4, 7.85], [0.53, 4.48, 1.65], [1.06, 5.53, 3.81], [2.38, 2.62, 6.88], [1.54, 8.06, 3.62], [6.64, 4.02, 6.92], [8.24, 3.22, 5.15], [7.87, 5.37, 1.38], [5.79, 0.37, 5.49], [7.52, 9.78, 8.29], [6.6, 3.53, 3.14], [3.02, 4.9, 1.62], [0.18, 4.53, 5.82], [3.74, 2.09, 9.27], [4.19, 6.03, 9.68], [0.07, 9.38, 5.59], [9.77, 5.92, 8.19], [6.74, 9.75, 3.6], [8.76, 5.2, 3.64], [2.71, 10.12, 2.11], [7.39, 9.45, 0.94], [8.47, 4.06, 9.58], [0.19, 2.0, 5.55], [9.73, 9.35, 2.73], [8.16, 0.52, 5.98], [1.12, 6.88, 6.11], [0.53, 1.85, 2.62], [5.09, 2.4, 1.16], [8.21, 2.26, 7.7], [5.61, 6.66, 7.24], [5.78, 8.21, 9.17], [6.01, 5.98, 3.17], [4.24, 4.35, 7.75], [1.33, 8.35, 8.56], [9.5, 7.3, 4.57], [9.37, 8.24, 7.58], [6.98, 1.35, 2.11], [2.66, 4.58, 5.61], [5.5, 4.82, 1.15]], "Mo": [[2.13, 3.0, 3.92], [9.59, 9.6, 10.01], [0.06, 0.69, 7.89], [3.0, 0.15, 7.91], [0.11, 2.24, 0.07]]}}, "density": {"method": "The volume that VASP's r²SCAN gave after the learned potential's quench.", "known_error": "Against 31 measured amorphous metals it was 3% high on average, and its root-mean-square error in a change was 9%.", "g_per_cm3": 7.49}}